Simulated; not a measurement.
{"formula": "Y4AlTe3", "space_group": "Cmmm", "property": "Bader charges", "method": {"name": "r²SCAN+rVV10, with Bader's analysis of the density", "program": "our DFT code", "known_error": "In our tests on over 100 crystals, our DFT code's and VASP's mean charges of an element differed by 0.01 e in the median, and by about 0.3 e at most, in perchlorates, where our DFT code's match a calculation with all the electrons."}, "notes": ["Sites are numbered by element in the order of the structure's list, and are given only where an element's atoms differ by 0.05 e or more.", "A Bader charge is not an oxidation state: in a salt it's usually smaller, and in an alloy it also counts how the atoms share the space.", "Our own script averages the atoms' charges, and gives any maximum of the density on a bond between two like atoms of a non-metal or metalloid to those atoms.", "Electrons between the atoms, as in an electride, count as an atom's unless the density has a maximum there.", "The values leave out spin–orbit coupling."], "values": {"mean_charges_e": {"Y": 1.6, "Al": -1.94, "Te": -1.49}, "charges_of_unlike_sites_e": {"Te1": -1.43, "Te2": -1.52}, "mean_basin_volumes_Å3": {"Y": 17.7, "Al": 37.4, "Te": 40.8}}, "structure": {"cell": {"a": 8.807, "b": 12.289, "c": 4.262}, "sites": [["Y", "4g", 0.2657, 0, 0], ["Y", "4j", 0, 0.2628, 0.5], ["Al", "2c", 0.5, 0, 0.5], ["Te", "2d", 0, 0, 0.5], ["Te", "4e", 0.25, 0.25, 0]], "relaxed_in": "r²SCAN+rVV10", "starting_structure": "a calculated one from the Alexandria database"}, "ground_state": {"method": "r²SCAN+rVV10", "program": "our DFT code", "energy_above_hull_meV_per_atom": 39, "magnetic_order": "none"}, "run_times": {"this_property": ["Our DFT code, r²SCAN+rVV10 single point with Bader charges (8 atoms, 384 k-points): 10 s on 16 vCPUs (AMD EPYC)."]}}